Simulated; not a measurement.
{"formula": "SiC", "space_group": "R3m", "property": "Seebeck coefficient against doping and temperature", "of": {"carriers": "electrons"}, "method": {"name": "Boltzmann equation at a constant relaxation time, on r²SCAN's bands with spin–orbit coupling", "program": "The DFT code and BoltzTraP2 26.3.1", "known_error": "In our only tests with gaps over 1 eV in r²SCAN, on three oxides and TiCoSb, whose gaps reach 2.2 eV, it fell short of all 14 measured coefficients, typically by a third. Our checks add no k-points between the lines that a note describes, so a value can occasionally be off by several times what they show, above all where many bands cross near an edge, as in a supercell."}, "notes": ["Each mass is that of one parabolic band with as many electrons and the same conductivity or Seebeck coefficient.", "While one sign of carrier conducts, the coefficient depends on how the relaxation time changes with energy, and not on its length. The second set of values has scattering in proportion to the density of states, which in doped crystals missed measurements by more, nearly always falling short, and sometimes had the wrong sign.", "Doping only moves the Fermi level in the static crystal's bands, which is crude at 10²¹ per cm³. Phonon drag and polarons are left out, and whether the crystal can be so doped or so heated isn't calculated.", "The remaining notes are on the crystal's structure and ground state.", "The gap in r²SCAN is typically 20 to 30% too narrow, by our tests."], "caution": "Some of these results are doubtful; see the notes after them.", "structure": {"cell": {"a": 3.078, "c": 68.004}, "sites": [["Si", "3a", 0, 0, 0], ["Si", "3a", 0, 0, 0.0741], ["Si", "3a", 0, 0, 0.1482], ["Si", "3a", 0, 0, 0.2223], ["Si", "3a", 0, 0, 0.2963], ["Si", "3a", 0, 0, 0.4445], ["Si", "3a", 0, 0, 0.5926], ["Si", "3a", 0, 0, 0.7037], ["Si", "3a", 0, 0, 0.8519], ["C", "3a", 0, 0, 0.0278], ["C", "3a", 0, 0, 0.1019], ["C", "3a", 0, 0, 0.1759], ["C", "3a", 0, 0, 0.25], ["C", "3a", 0, 0, 0.3241], ["C", "3a", 0, 0, 0.4723], ["C", "3a", 0, 0, 0.6205], ["C", "3a", 0, 0, 0.7316], ["C", "3a", 0, 0, 0.8797]], "relaxed_in": "r²SCAN", "starting_structure": "a measured one from the Crystallography Open Database"}, "values": {"net_doping_per_cm3": [1e+18, 1e+19, 1e+20, 1e+21], "seebeck_coefficient_microvolt_per_K": {"300 K": [-485, -290, -113, -31], "600 K": [-562, -365, -173, -61], "900 K": [-608, -410, -216, -90]}, "seebeck_coefficient_with_scattering_by_density_of_states_microvolt_per_K": {"300 K": [-442, -250, -98, 9], "600 K": [-537, -340, -156, 4], "900 K": [-580, -382, -189, -15]}, "seebeck_coefficient_by_axis_microvolt_per_K": {"a": {"300 K": [-493, -298, -118, -30], "600 K": [-569, -371, -177, -61], "900 K": [-613, -415, -220, -91]}, "c": {"300 K": [-435, -237, -49, -37], "600 K": [-494, -296, -101, -60], "900 K": [-536, -337, -144, null]}}, "conductivity_over_relaxation_time_1e18_per_ohm_m_s": {"300 K": [0.064, 0.64, 5.9, 47], "600 K": [0.059, 0.59, 5.7, 48], "900 K": [0.056, 0.56, 5.4, 48]}, "conductivity_over_relaxation_time_by_axis_1e18_per_ohm_m_s": {"a": {"300 K": [0.084, 0.83, 8.2, 69], "600 K": [0.081, 0.81, 8.0, 70], "900 K": [0.079, 0.79, 7.8, 70]}, "c": {"300 K": [0.026, 0.25, 1.4, 3.3], "600 K": [0.015, 0.14, 1.0, 3.2], "900 K": [0.01, 0.098, 0.77, null]}}, "fermi_level_above_the_conduction_band_bottom_eV": {"300 K": [-0.08, -0.02, 0.07, 0.42], "600 K": [-0.22, -0.1, 0.05, 0.41], "900 K": [-0.37, -0.19, 0.01, 0.39]}, "conductivity_mass_in_electron_masses": {"300 K": [0.44, 0.44, 0.47, 0.59], "600 K": [0.48, 0.48, 0.5, 0.59], "900 K": [0.5, 0.51, 0.52, 0.59]}, "seebeck_mass_in_electron_masses": {"300 K": [0.94, 0.94, 0.9, 1.0], "600 K": [0.85, 0.85, 0.81, 1.0], "900 K": [0.81, 0.81, 0.79, 1.1]}, "highest_power_factor_over_relaxation_time_1e10_W_per_m_K2_s": {"300 K": 8.1, "600 K": 18, "900 K": 39}, "doping_at_that_power_factor_per_cm3": {"300 K": 6e+19, "600 K": 1e+21, "900 K": 1e+21}, "seebeck_coefficient_at_that_power_factor_microvolt_per_K": {"300 K": -153, "600 K": -61, "900 K": -90}, "with_a_coefficient_of_at_least_100_microvolt_per_K": {"highest_power_factor_over_relaxation_time_1e10_W_per_m_K2_s": {"600 K": 17, "900 K": 29}, "doping_at_that_power_factor_per_cm3": {"600 K": 1e+20, "900 K": 6e+20}, "seebeck_coefficient_at_that_power_factor_microvolt_per_K": {"600 K": -164, "900 K": -101}}, "gap_of_these_bands_eV": 2.38}, "ground_state": {"method": "r²SCAN", "program": "dft", "energy_above_hull_meV_per_atom": 0, "magnetic_order": "none"}, "notes_on_the_results": {"notes": ["The bands have a gap of 2.38 eV, against a gap of 2.39 eV without spin–orbit coupling.", "The sums count the calculated bands' states within 1.2 eV of the band edges, with BoltzTraP2's limit on the Fermi function's argument (fd._FD_XMAX) set to 60. For the second set, our script finds the mean squared velocity at each energy in bins of 0.005 meV, on up to eight randomly shifted k-meshes.", "BoltzTraP2 interpolated the bands from 573 k-points that symmetry leaves distinct, and misses further points near the edges by about 2 meV. The crystal's lattice planes lie up to 22.7 Å apart, so each k-point near a band edge was put on a line of 16 across the zone, at right angles to those planes. As a check, the sums were repeated with lines of half as many, and with a Fourier series that is smoother from one line to the next, each time with other random shifts. That changes the given tables of Seebeck coefficients and conductivities by 5% or less, with a coefficient's size taken as at least 86 μV/K and at most 500. Any that it changes by over 5%, or doesn't give, is null, as is an axis's coefficient wherever its conductivity is. So is any mass or power factor that rests on one, or itself changes by over 10%, or whose best doping isn't settled.", "The values without an axis are for grains of all orientations side by side. It can conduct under 5% as well along c as it does at best, so the coefficient there is of little use.", "The highest power factor is sought among the dopings of 10¹⁷ to 10²¹ per cm³ that give the coefficient the carriers' own sign, and leave the Fermi level within 0.5 eV of the gap. At 600 and 900 K it is still rising at one of those limits. At 600 and 900 K its coefficient is under 100 μV/K in size, so the carriers' own conduction of heat would leave a poor thermoelectric."]}, "run_times": {"this_property": ["r²SCAN+SOC single point with band energies, 3 runs (18 atoms, 64 k-points): from 24 s (bands at 62 k-points) to 30 s (bands at 30 k-points) on 16 vCPUs (Intel Xeon), summing to 78 s.", "r²SCAN+SOC single point with band energies, 2 runs (18 atoms, 64 k-points): 60 s (bands at 241 k-points) and 60 s (bands at 240 k-points) on 16 vCPUs (Intel Xeon).", "BoltzTraP2, band interpolation and Boltzmann transport, 3 runs (18 atoms, 44 bands): from 46 s (297 irreducible k-points) to 3.0 min (573 irreducible k-points) on 4 vCPUs (AMD EPYC), summing to 6.0 min.", "Together these used 77 vCPU-minutes."]}}